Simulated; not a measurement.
{"formula": "BaMgAs2", "space_group": "Fmm2", "property": "Bader charges", "method": {"name": "r²SCAN+rVV10, with Bader's analysis of the density", "program": "our DFT code", "known_error": "In our tests on over 100 crystals, our DFT code's and VASP's mean charges of an element differed by 0.01 e in the median, and by about 0.3 e at most, in perchlorates, where our DFT code's match a calculation with all the electrons."}, "notes": ["Sites are numbered by element in the order of the structure's list, and are given only where an element's atoms differ by 0.05 e or more.", "A Bader charge is not an oxidation state: in a salt it's usually smaller, and in an alloy it also counts how the atoms share the space.", "Our own script averages the atoms' charges, and gives any maximum of the density on a bond between two like atoms of a non-metal or metalloid to those atoms.", "Electrons between the atoms, as in an electride, count as an atom's unless the density has a maximum there."], "caution": "The crystal's structure or ground state is in some doubt; see the notes after the results.", "structure": {"cell": {"a": 6.14, "b": 23.545, "c": 5.978}, "sites": [["Ba", "8c", 0, 0.1093, 0], ["Mg", "8b", 0.25, 0.25, 0.2486], ["As", "8c", 0, 0.1831, 0.4985], ["As", "8d", 0.2015, 0, 0.2871]], "relaxed_in": "r²SCAN+rVV10", "starting_structure": "a calculated one from the Alexandria database"}, "values": {"mean_charges_e": {"Ba": 1.33, "Mg": 1.58, "As": -1.45}, "charges_of_unlike_sites_e": {"As1": -2.27, "As2": -0.63}, "mean_basin_volumes_Å3": {"Ba": 28.0, "Mg": 6.5, "As": 36.8}}, "ground_state": {"method": "r²SCAN+rVV10", "program": "our DFT code", "energy_above_hull_meV_per_atom": 43, "magnetic_order": "none"}, "notes_on_the_results": {"notes": ["The remaining notes are on the crystal's structure and ground state.", "The ground state's bands, in r²SCAN+rVV10, touch or overlap only slightly, and that functional can close a real gap."]}, "run_times": {"this_property": ["Our DFT code, r²SCAN+rVV10 single point with Bader charges (8 atoms, 448 k-points): 16 s on 16 vCPUs (AMD EPYC)."]}}